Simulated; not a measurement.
{"formula": "Ag2Al2Te3Se", "space_group": "C2", "property": "piezoelectric response", "method": {"name": "r²SCAN+rVV10, from the Berry phases and stresses of strained cells, the Born charges and the vibrations at Γ, at 0 K, with the response to a field in r²SCAN", "program": "dft", "known_error": "In our tests of r²SCAN on three crystals like wurtzite, d₃₃ was 2 to 20% from the measured one, and a soft crystal's coefficients, or those whose electrons' and atoms' parts largely cancel, can be much further off."}, "notes": ["The coefficients are the independent ones of one domain, in Voigt's notation, with x along a and y in the plane of a and b. e is for a held strain, and d for a free crystal.", "The values leave out spin–orbit coupling.", "The remaining notes are on the crystal's structure and ground state.", "r²SCAN+rVV10 puts Cu's and Ag's filled d levels too high, so such a compound's gap is typically 0.6 to 1.1 eV too narrow, and can close.", "With spin–orbit coupling a gap in r²SCAN+rVV10 is usually too narrow, so it needn't be nearer the real one than the gap without."], "caution": "Some of these results are doubtful; see the notes after them.", "structure": {"cell": {"a": 13.175, "b": 6.289, "c": 6.218, "beta": 117.11}, "sites": [["Ag", "4c", 0.1188, 0, 0.8582], ["Al", "4c", 0.1205, 0.4774, 0.3822], ["Te", "2a", 0, 0.7102, 0], ["Te", "4c", 0.25, 0.7346, 0.7307], ["Se", "2b", 0, 0.27, 0.5]], "relaxed_in": "r²SCAN+rVV10", "starting_structure": "a calculated one from the Open Quantum Materials Database"}, "values": {"largest_longitudinal_e_C_per_m2": 0.15, "largest_longitudinal_d_pC_per_N": 3.4, "largest_shear_d_pC_per_N": 8.0, "size_of_hydrostatic_d_pC_per_N": 0.3, "largest_longitudinal_g_mV_m_per_N": 40.4, "largest_thickness_coupling_k2_percent": 0.3, "largest_shear_thickness_coupling_k2_percent": 1.6, "largest_clamped_film_e31f_C_per_m2": 0.18, "largest_harvesting_figure_GPa": 0.4, "e_C_per_m2": {"e14": -0.04, "e16": -0.09, "e21": -0.16, "e22": -0.02, "e23": 0.13, "e25": 0.08, "e34": 0.1, "e36": 0.11}, "d_pC_per_N": {"d14": -2.0, "d16": -3.7, "d21": -3.4, "d22": -0.6, "d23": 3.7, "d25": 2.8, "d34": 4.9, "d36": 4.8}, "elastic_constants_GPa": {"C11": 73.6, "C12": 44.9, "C13": 37.1, "C22": 69.1, "C23": 45.2, "C33": 73.6, "C44": 22.2, "C55": 14.5, "C66": 23.9, "C15": -7.6, "C25": 1.4, "C35": 4.6, "C46": -0.9}}, "ground_state": {"method": "r²SCAN+rVV10", "program": "dft", "energy_above_hull_meV_per_atom": 15, "magnetic_order": "none"}, "notes_on_the_results": {"notes": ["The longitudinal e is largest in size along (x, y, z) = (−0.78, 0.60, 0.17), at −0.15 C/m². Of that, +0.60 comes from the electrons with the atoms held, and −0.75 from the atoms' shifts.", "A plate's most nearly longitudinal thickness vibration has a coupling k² of up to 0.3%, with the plate's normal along (x, y, z) = (−0.78, 0.60, 0.16). Along it, the static permittivity with the cell held is 9.2, and the stiffness against stretching is 84 GPa. A shear thickness vibration's k² is up to 1.6%, with the normal along (x, y, z) = (−0.39, 0.70, 0.59). Its motion is along (x, y, z) = (0.87, 0.12, 0.48), with an e of 0.17 C/m² in size and a stiffness at zero field of 22.5 GPa. The static permittivity along that normal is 9.3.", "In a film that its substrate holds in the plane, the transverse coefficient e₃₁,f, which is the charge on its faces for a stretch in the plane, is up to 0.18 C/m² in size, with the film's normal along (x, y, z) = (−0.50, 0.11, 0.86). With that normal, e₃₁,f is −0.18 C/m² for a stretch along (x, y, z) = (−0.57, 0.71, −0.42), against +0.17 for one across that. Of the −0.18, +0.48 comes from the electrons with the atoms held, and −0.66 from the atoms' shifts. The harvesting figure e₃₁,f²/ε is up to 0.4 GPa, with the normal along (x, y, z) = (−0.50, 0.10, 0.86), where the film's relative permittivity is 9.3.", "In size, the largest longitudinal d is 3.4 pC/N, along (x, y, z) = (0.14, 0.56, 0.82). The largest voltage coefficient g of a plate with electrodes on its faces, which is d over the free crystal's permittivity, both along its normal, is 40.4 mV m/N, along (x, y, z) = (0.15, 0.56, 0.81). The largest shear coefficient of any cut is 8.0 pC/N in size, with the field along (x, y, z) = (−0.59, 0.00, 0.81), and the shear in the plane normal to the field. The hydrostatic coefficient, which is the polarisation that an equal pressure on all sides gives, is 0.3 pC/N in size. For a field along the polar axis, in whichever sense gives the larger result, the least of the three principal strain coefficients is −3.7 pC/N.", "The electrons' and the atoms' parts largely cancel, so e and the figures that follow from it are rough."]}, "run_times": {"this_property": ["r²SCAN+rVV10 finite-difference Γ-point phonons with their ground state (8 atoms, 72 k-points): 73 s on 16 vCPUs (AMD EPYC).", "r²SCAN DFPT permittivity and Born charges with their ground state (8 atoms, 72 k-points, 6×6×6 k-mesh for the density and further k-points of its own for the field's response): 59 s on 16 vCPUs (AMD EPYC).", "r²SCAN+rVV10 single point with Berry-phase polarisation, 7 runs (8 atoms, 6×6×6 k-mesh): 35 to 50 s each on 16 vCPUs (AMD EPYC), summing to 5.1 min.", "r²SCAN+rVV10 single point with Berry-phase polarisation, 2 runs (8 atoms, 6×6×6 k-mesh): 97 to 99 s each on 4 vCPUs (AMD EPYC).", "Together these used 2.2 vCPU-hours."]}}